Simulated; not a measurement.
{"formula": "CoAuSn4", "space_group": "P4/mmm", "property": "magnetic ground state among collinear orders", "method": {"name": "r²SCAN", "program": "dft", "known_error": "On metals of V to Ni other than oxides and halides in our tests, it told rightly whether a magnet has a net moment or is an antiferromagnet in 82 of 96, made strong magnets' net moments 14% too large on average, and gave moments to 13 of 22 that have no magnetic order. Its competing phases and elements may have used any of our builds. Put on one zero, their energies agreed within 0.13 meV per atom in nine of ten, but about one magnetic run in fifty ended in another state."}, "notes": ["The moments are spins alone, and a site's is that within a sphere whose radius is about 0.4 of its atom's shortest bond.", "The values with spin–orbit coupling rest on a further run, with no atom moved and the spins started along c. All the others leave it out.", "The polarisation is averaged over about 0.1 eV.", "Moments that are too large can reverse the polarisation's sign, as they do in iron.", "r²SCAN puts the magnetic metals Cr, Fe and Co too low in energy beside many of their compounds, so one that has been made can seem unstable, most of all where that element is among its competing phases. r²SCAN puts grey tin, the reference for Sn, about 0.1 eV per atom too far below white tin, the metal (against the real difference in Mehl et al., arXiv:2010.07168). So a metal's formation energy can be about 0.1 eV too high for each Sn atom, as our fit to measured intermetallics also finds, with a wide scatter. That changes its energy above the hull only where elemental Sn is a competing phase.", "In our tests r²SCAN made most magnetic metals' net moments too large, a few by over half. A weak moment can be several times too large, and even a large one may not be real."], "caution": "Some of these results are doubtful; see the notes after them.", "structure": {"cell": {"a": 4.497, "c": 6.604}, "sites": [["Co", "1a", 0, 0, 0], ["Au", "1d", 0.5, 0.5, 0.5], ["Sn", "4i", 0, 0.5, 0.2306]], "relaxed_in": "r²SCAN", "starting_structure": "a calculated one from the Alexandria database"}, "values": {"magnetic_order": "ferromagnetic", "kind_of_order_is_decided_in_this_method": false, "net_moment_μB_per_formula_unit": 0.51, "magnetisation_T": 0.044, "site_moments_μB": {"Co": 0.66}, "spin_polarisation_at_fermi_level_percent": 7, "with_spin_orbit": {"sizes_of_spin_moments_μB": {"Co": 0.65}, "net_spin_moment_μB_per_formula_unit": 0.51}, "without_it_on_the_same_k_points": {"sizes_of_spin_moments_μB": {"Co": 0.67}, "net_spin_moment_μB_per_formula_unit": 0.52}, "list_of_orders": [{"order": "spins opposed in all of the Co–Co pairs at 4.50 Å and all at 6.60 Å", "energy_meV_per_magnetic_atom": -2.4}, {"order": "spins opposed in none of the Co–Co pairs at 4.50 Å and all at 6.60 Å (0.3 μB on Co)", "energy_meV_per_magnetic_atom": -1.4}, {"order": "no moments", "energy_meV_per_magnetic_atom": -0.1}, {"order": "parallel spins", "energy_meV_per_magnetic_atom": 0}]}, "ground_state": {"method": "r²SCAN", "program": "dft", "energy_above_hull_meV_per_atom": 69}, "notes_on_the_results": {"notes": ["By their coarse meshes of k-points, the list's energies can be several meV off.", "The magnetic order is undecided, since the lowest states are too close to rank with confidence. One of them has opposed spins and no net moment, and the values are for another. DFT often gives a metal weak moments that the real one lacks, so this one's may not be real.", "This is the lowest state found from seven collinear starts. The list's distances and energies, per Co, are from rougher runs with fewer k-points, on the structure relaxed from parallel spins. With the full k-points, and relaxed only where that promised a gain, the best other state lies 1.4 meV per Co higher."]}}